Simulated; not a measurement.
{"formula": "TiV4Mn5", "space_group": "P4/mmm", "property": "magnetocrystalline anisotropy and orbital moments", "method": {"name": "r²SCAN with spin–orbit coupling, in the projected form, by second variation, summed by tetrahedra", "program": "dft", "known_error": "On 20 ferromagnetic metals in our tests, given their measured structures and orders, it had the measured easy direction for 16 and the anisotropy constant within a factor of two for 10, but another order can reverse its sign. r²SCAN has no unique form for spins that can tilt. On 60 random magnets with small cells, in the DFT code but with smearing, older PAW data and coarser k-meshes, the spin–orbit part in its multicollinear form, which we trust less, differed from the projected form's by a median of 21%, and had the other sign for 6. In the projected form, second variation came within 10% of self-consistent runs for 56 of the 58 of those that had both."}, "notes": ["The anisotropy is for 0 K, and includes the dipolar energy. We haven't tested the orbital moments against measurements.", "The remaining notes are on the crystal's structure and ground state.", "r²SCAN can give a metal moments that are too large, or that the real one lacks, and can choose the wrong order.", "r²SCAN's large moments on V made several metals' volumes over 5% too large in our tests."], "structure": {"cell": {"a": 2.968, "c": 14.949}, "sites": [["Ti", "1a", 0, 0, 0], ["V", "2g", 0, 0, 0.2005], ["V", "2g", 0, 0, 0.4003], ["Mn", "1d", 0.5, 0.5, 0.5], ["Mn", "2h", 0.5, 0.5, 0.1066], ["Mn", "2h", 0.5, 0.5, 0.3021]], "relaxed_in": "r²SCAN", "starting_structure": "a calculated one from the Open Quantum Materials Database"}, "values": {"anisotropy_constant_MJ_per_m3": -0.0098, "anisotropy_energy_meV_per_magnetic_atom": -0.0009, "easy_plane_at_right_angles_to": "c", "direction_is_clear_of_the_k_point_error": true, "spin_magnetisation_T": 0.13, "orbital_moments_μB": {"spins along c": {"Ti": -0.012, "V1": -0.023, "V2": -0.024, "Mn1": 0.01, "Mn2": 0.01, "Mn3": 0.01}, "spins along a": {"Ti": -0.014, "V1": -0.024, "V2": -0.024, "Mn1": 0.01, "Mn2": 0.01, "Mn3": 0.011}}}, "ground_state": {"method": "r²SCAN", "program": "dft", "energy_above_hull_meV_per_atom": 0, "magnetic_order": "ferrimagnetic"}, "notes_on_the_results": {"notes": ["In the calculated order, spins are opposed in all of the Mn2–V1 pairs at 2.53 Å and in all of the Mn3–V2 pairs at 2.56 Å. An element's sites are numbered as they come in the structure. The real crystal's pattern can be another.", "Spin–orbit coupling is added to the collinear state by second variation. In r²SCAN the spin moments within atomic spheres are Ti −0.91, V1 −1.83, V2 −1.96, Mn1 2.60, Mn2 2.15, Mn3 2.60 μB. The magnetic atoms are taken to be those of V1, V2, Mn1, Mn2 and Mn3.", "The spins lie in the plane at right angles to c. Along c they cost 0.0009 meV per magnetic atom more, so K = −0.0098 MJ/m³, to within about 0.0039 from the k-points and how they are summed.", "In meV per magnetic atom, the energy along a less that along c is made of +0.0006 from spin–orbit coupling in second variation with smearing, −0.0007 from removing the smearing and −0.0008 from the dipolar fields between the atoms (without a sample's shape). Half the change in each element's spin–orbit energy is Ti +0.0000, V −0.0008, Mn +0.0014. That splits what two elements cause together equally between them, and would add up to the first part if second order were exact. The shares leave out what removing the smearing adds, so they are at best a rough guide to which element causes the anisotropy.", "Orbital moments are means over a site's atoms, projected on orthogonalised (Löwdin) atomic orbitals, in second variation, and positive where parallel to the atom's spin.", "The anisotropy field 2|K|/M would be 0.190 T, but no field, magnetic hardness or energy product is given as a value where μ₀M is under 0.2 T.", "The dipolar part is summed over the spin density of the run without spin–orbit coupling. It leaves out each atom's field on itself, taking an atom to be all the points that lie nearest to it. With touching spheres as the atoms, it would be −0.0007 meV per magnetic atom, in place of −0.0008.", "In its projected form, r²SCAN sees the spin density only along the direction that is being tested, so a tilt of the spins away from that direction has no exchange field.", "The finest k-mesh has 4,056 points. The directions' energies are summed on it by tetrahedra, which have no smearing but converge more slowly with the k-mesh. The density, the spin and orbital moments and the elements' shares have a Gaussian smearing of 0.1 eV. The PAW data and the cutoff, of 528 eV, are the defaults of the DFT code."]}, "run_times": {"this_property": ["r²SCAN single point (10 atoms, 507 k-points, spin-polarised): 29 s on 4 vCPUs (Intel Xeon).", "NumPy and SciPy, dipolar sum over the spin density: 5 s on 4 vCPUs (Intel Xeon).", "r²SCAN single point with force-theorem magnetic anisotropy, continued from the converged state (10 atoms, 507 k-points, 4,056-point k-mesh for the non-self-consistent bands, spin-polarised): 5.4 min on 4 vCPUs (Intel Xeon).", "Together these used 24 vCPU-minutes."]}}